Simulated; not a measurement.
{"formula": "Sr5OS4", "space_group": "I4", "property": "Pockels effect", "method": {"name": "r²SCAN perturbation theory for χ⁽²⁾, the Raman tensors and the Born charges, and r²SCAN+rVV10 finite displacements for the vibrations at Γ, in a clamped cell at 0 K and at low optical frequency", "program": "The DFT code, with our own scripts for combining those by Veithen, Gonze and Ghosez's formula", "known_error": "In our tests on ten bulk crystals with gaps over 1.5 eV in r²SCAN, a main entry was typically 16% from the measured one and 0.6 to 1.3 times it, but three or four times off against films of AlN and GaN, and other entries were rougher."}, "notes": ["r is in Voigt's notation, with x, y and z along a, b and c. Symmetry gives the entries that aren't listed, and all change sign in the inverted crystal.", "Each largest value is over all polarisations of the light and directions of the field. The field's sense, which isn't given, is the one that makes r positive, and its parts' signs follow that.", "A field E changes the refractive index n by −n³rE/2.", "The remaining notes are on the crystal's structure and ground state.", "The gap in r²SCAN+rVV10 is typically 20 to 30% too narrow, by our tests."], "values": {"largest_r_pm_per_V": 0.83, "largest_n3r_pm_per_V": 7.12, "largest_n3r_over_the_permittivity_along_the_field_pm_per_V": 0.57, "of_the_largest_r": {"light_polarised": "at θ = 53° from z, at any φ", "field": "at θ = 64° from z and at the light's φ plus 3°", "electrons_part_pm_per_V": -0.03, "ions_part_pm_per_V": 0.85, "clamped_permittivity_along_the_field": 13.9, "vibrations_that_give_most": [{"frequency_cm-1": 100, "part_pm_per_V": 0.33, "kinetic_energy": "83% on Sr and 10% on O"}, {"frequency_cm-1": 226, "part_pm_per_V": 0.18, "kinetic_energy": "50% on O, 28% on S and 22% on Sr"}, {"frequency_cm-1": 114, "part_pm_per_V": 0.11, "kinetic_energy": "97% on Sr"}]}, "of_the_largest_n3r_over_the_permittivity": {"light_polarised": "at θ = 90° from z, at any φ", "field": "along c", "refractive_index": 2.047, "r_pm_per_V": 0.7, "electrons_part_pm_per_V": 0.03, "ions_part_pm_per_V": 0.67, "clamped_permittivity_along_the_field": 10.5, "vibrations_that_give_most": [{"frequency_cm-1": 114, "part_pm_per_V": 0.26, "kinetic_energy": "97% on Sr"}, {"frequency_cm-1": 272, "part_pm_per_V": 0.19, "kinetic_energy": "58% on O and 41% on S"}]}, "r_pm_per_V": {"r51": 0.78, "r13": 0.7, "r33": -0.24, "r41": -0.04}, "electrons_parts_pm_per_V": {"r51": 0.03, "r13": 0.03, "r33": -0.39, "r41": 0.0}, "ions_parts_pm_per_V": {"r51": 0.74, "r13": 0.67, "r33": 0.15, "r41": -0.04}, "refractive_indices_for_light_polarised": {"across c": 2.047, "along c": 2.049}}, "structure": {"cell": {"a": 9.22, "c": 5.959}, "sites": [["Sr", "2a", 0, 0, 0], ["Sr", "8c", 0.0906, 0.2784, 0.4559], ["O", "2a", 0, 0, 0.415], ["S", "8c", 0.0955, 0.2992, 0.9536]], "relaxed_in": "r²SCAN+rVV10", "starting_structure": "a calculated one from the Alexandria database"}, "ground_state": {"method": "r²SCAN+rVV10", "program": "dft", "energy_above_hull_meV_per_atom": 81, "magnetic_order": "none"}, "notes_on_the_results": {"notes": ["The electrons' response keeps r²SCAN's own gap, which is about 3.3 eV on its k-mesh, though a mesh can miss the band edges. The cell is clamped, as above its acoustic resonances, so the part that a piezoelectric strain adds is left out.", "The product n³r is largest for about the same light and field as r."]}, "run_times": {"this_property": ["r²SCAN DFPT Raman tensors and χ⁽²⁾ with their ground state (10 atoms, 3×3×3 k-mesh, 5×5×5 k-mesh for the density and further k-points of its own for the field's response): 1.7 min on 16 vCPUs (Intel Xeon).", "r²SCAN+rVV10 finite-difference Γ-point phonons with their ground state (10 atoms, 45 k-points): 88 s on 16 vCPUs (Intel Xeon).", "r²SCAN DFPT permittivity and Born charges with their ground state (10 atoms, 45 k-points, further k-points of its own for the field's response): 14 s on 16 vCPUs (Intel Xeon).", "Together these used 55 vCPU-minutes."]}}